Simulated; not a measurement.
{"compound": "Co(C12H15Si)(cod)", "formula": "C20H27CoSi", "g_per_mol": 354.5, "ligands_with_charges_guessed_from_their_bond_lengths": {"C12H15Si": "C[Si](C)(C)[c-]1ccc2ccccc21, bound by 5 C", "cod": "C1CC=CCCC=C1, bound by 4 C"}, "crystal": "The start is a measured structure (at 150 K, Fernando Hung-Low and Christopher A. Bradley, 2013, doi:10.1021/ic302320w; COD 4333988). As it's used here, it's in Pbca and is made of molecules, with 8 C20H27CoSi in a primitive cell.", "method": "Plane-wave PAW DFT in VASP 6.6.1, at 520 eV, without spin–orbit coupling. rev-vdW-DF2 relaxed the crystal, with its cell and in its starting symmetry unless a mode at Γ proved clearly unstable, and the free molecule. r²SCAN-D4, r²SCAN+rVV10 and, in all but the dearest crystals, PBE0-D4 are single points on those structures. The compound is taken to stay this crystal and to evaporate whole: melting, other crystal forms, the loss of a ligand and decomposition weren't calculated, so a value doesn't show that it can be sublimed. Each molecule is in a cube that keeps it over 9 Å from its images, with a dipole correction. The crystal's k-mesh is 3×1×1 for its energies, in a primitive cell of 6.6×17.5×29.7 Å, and repeats over at least 10.5 Å for its relaxation. This crystal has no PBE0-D4, as it would probably have taken over 10 hours on the one machine of 32 CPUs that a run has. No larger or smaller molecule was tried in the vapour. Its vibrations weren't calculated, so it has no vapour pressure, and the crystal's stability is untested.", "known_errors": ["In a check against measurements, rev-vdW-DF2 met our marks for enthalpies and temperatures, but missed our mark for changes between like compounds. They're mostly halides, carbonyls, cyclopentadienyls and β-diketonates, with no amide or alkoxide. Some vibrations, single points and gases' shapes were redone after its first scores.", "On 69 measured crystals the enthalpy's mean error was 13% in rev-vdW-DF2, 13% in r²SCAN-D4, 19% in r²SCAN+rVV10 and 11% in PBE0-D4, with biases of +8%, +3%, +17% and +3%. Part of that is the measurements', as two of one compound differ by 13% on average, in the 39 that have several. In rev-vdW-DF2 the change between 92 like pairs was off by 14 kJ/mol (81% of its mean size), with the right sign in 40 of the 53 changes of 10 kJ/mol or more.", "On 29, the kelvins at which a measured pressure is reached were off by 8%, 12%, 8% and 12%, in that order of methods, and the pressures by a mean 1.0, 1.6, 1.0 and 1.7 powers of ten. For the 16 metal-organics, hypothetical packings included, log10 of the calculated pressure over the measured one averaged +1.2, +1.9, +0.1 and +2.4, and 9 M(acac)3's entropies of sublimation were 12 to 20% too high, which r²SCAN+rVV10's high enthalpies offset.", "Hypothetical packings were off by 24% in 25 enthalpies and 15% in 6 temperatures, in rev-vdW-DF2. The worst temperature, ZrBr4's, was off by -44%.", "A second DFT program, our DFT code, repeated 44 early crystals' static energies on the same structures. It differed by a mean 1.5% in r²SCAN+rVV10, but was always lower in rev-vdW-DF2: by 4 to 7% for compounds with carbon, and by up to 18% for halides.", "In small crystals, 680 eV (six tested) or finer grids (five) moved the static energies by 0.6% at most. Another 3 Å on the least vacuum and the mesh's least repeat (eleven) moved them by up to 0.3%, or 2% in SbI3. A larger cell for the vibrations moved six crystals' entropies by up to 1.6%, and their lowest optical modes by up to 7%, but in 39 whose first cell had forces of over 0.04 eV/Å it moved the entropy by up to 6%, and in 17 of those a low mode by 10 to 58%. ", "For a random 30 early molecules of over 35 atoms, a longer search of the gas's shapes, from another seed, gained at most 0.6 kJ/mol (0.3% of the static energy). "], "spin": {"net_unpaired_electrons": "0", "about": "The lowest that was found in r²SCAN, for the molecule in its starting shape. It's held in both phases, with the crystal's molecules parallel.", "others_in_kJ_per_mol_above_it": {"2": 124, "4": 355}}, "sublimation": [{"change": "Co(C12H15Si)(cod), crystal → Co(C12H15Si)(cod), gas", "static_energy_kJ_per_mol": {"rev-vdW-DF2": 124.1, "r²SCAN-D4": 110.9, "r²SCAN+rVV10": 127.3, "range": "16.4 kJ/mol, 14% of their mean size"}, "enthalpy_at_298_K_kJ_per_mol_guessed_as_2RT_less": {"rev-vdW-DF2": 119.1, "r²SCAN-D4": 105.9, "r²SCAN+rVV10": 122.3, "range": "16.4 kJ/mol, 14% of their mean size"}}], "parts_of_the_first_static_energy_kJ_per_mol": {"parting_the_rigid_molecules_in_rev-vdW-DF2": 125.7, "their_relaxing_in_the_gas_in_rev-vdW-DF2": -1.6, "the_D4_term_of_r²SCAN-D4": 80.8}, "in_rev-vdW-DF2": {"mean_bonds_Å": {"measured": {"Co–C": 2.086}, "relaxed_crystal": {"Co–C": 2.075}, "gas": {"Co–C": 2.072}}, "crystal": {"density_g_per_cm3": 1.364, "short_contacts_between_molecules_Å": {"H···H": 2.19, "C···C": 3.35, "C···H": 2.8}, "space_group": "Pbca", "hall_symbol": "-P 2ac 2ab", "cell_Å_and_degrees": [6.637, 17.526, 29.665, 90.0, 90.0, 90.0], "fractional_sites": "Co 0.4880 0.6385 0.1048; Si 0.6227 0.8236 0.1511; C 0.1777 0.5620 0.2126; C 0.1234 0.6402 0.2141; C 0.3554 0.5386 0.1926; C 0.2458 0.6956 0.1952; C 0.1246 0.6344 0.0458; C 0.5452 0.6901 0.0120; C 0.1620 0.5526 0.0624; C 0.5467 0.6027 0.0077; C 0.7126 0.8546 0.2086; C 0.8211 0.8491 0.1085; C 0.3828 0.8759 0.1376; C 0.2585 0.6898 0.0716; C 0.4469 0.7160 0.0553; C 0.3777 0.5417 0.0777; C 0.5522 0.5654 0.0540; C 0.6767 0.5886 0.1509; C 0.7453 0.6637 0.1408; C 0.4852 0.5942 0.1739; C 0.4305 0.6738 0.1749; C 0.5896 0.7174 0.1526; H 0.0765 0.5200 0.2278; H 0.9814 0.6564 0.2301; H 0.3970 0.4782 0.1917; H 0.2014 0.7557 0.1965; H 0.1533 0.6392 0.0092; H 0.9647 0.6495 0.0506; H 0.7018 0.7110 0.0120; H 0.4733 0.7170 0.9822; H 0.0640 0.5418 0.0919; H 0.1178 0.5097 0.0366; H 0.4144 0.5823 0.9887; H 0.6791 0.5846 0.9879; H 0.5979 0.8431 0.2346; H 0.7466 0.9163 0.2095; H 0.8501 0.8231 0.2181; H 0.9655 0.8206 0.1158; H 0.8495 0.9111 0.1087; H 0.7767 0.8332 0.0739; H 0.3243 0.8623 0.1037; H 0.4103 0.9379 0.1389; H 0.2629 0.8634 0.1622; H 0.1806 0.7272 0.0956; H 0.4951 0.7727 0.0664; H 0.3975 0.4948 0.1018; H 0.6928 0.5353 0.0619; H 0.7598 0.5359 0.1448; H 0.8914 0.6779 0.1264"}, "gas": {"Co(C12H15Si)(cod)": {"search": "The learned potential OrbMol-v2 relaxed 16 shaken starts, with any groups turned, and no other isomer tried. DFT relaxed the shape that it has in the crystal's start, and the potential's lowest. The first ended lower, by 5.3 kJ/mol. One ring was then turned halfway to its next atom and it was relaxed again, which gained under 0.3 kJ/mol, if anything.", "ligand_atoms_at_bonding_distance": "Co has 9 C", "dipole_D": 0.46, "structure_Å": "Co -0.782 -0.064 -0.186; Si 2.558 -1.529 -0.082; C -0.390 2.261 3.065; C 0.922 2.357 2.539; C -1.190 1.167 2.790; C 1.446 1.363 1.732; C -1.169 2.341 -1.885; C -1.054 -0.562 -3.059; C -2.341 2.298 -0.888; C -2.503 -0.328 -2.600; C 3.612 -2.137 1.356; C 2.244 -2.954 -1.271; C 3.498 -0.147 -0.956; C -0.117 1.307 -1.513; C -0.061 0.007 -2.071; C -2.539 0.907 -0.326; C -2.581 -0.291 -1.082; C -1.241 -1.113 1.501; C -0.242 -1.811 0.759; C -0.670 0.124 1.988; C 0.663 0.218 1.449; C 0.918 -0.968 0.634; H -0.771 3.066 3.697; H 1.526 3.235 2.775; H -2.202 1.098 3.198; H 2.457 1.457 1.329; H -1.522 2.167 -2.915; H -0.717 3.346 -1.886; H -0.870 -1.648 -3.132; H -0.883 -0.152 -4.076; H -2.111 2.964 -0.038; H -3.275 2.688 -1.341; H -2.900 0.611 -3.018; H -3.153 -1.131 -2.984; H 3.772 -1.334 2.094; H 4.600 -2.480 1.009; H 3.124 -2.975 1.877; H 1.756 -3.798 -0.758; H 3.197 -3.325 -1.683; H 1.604 -2.661 -2.117; H 2.904 0.364 -1.728; H 4.391 -0.570 -1.447; H 3.851 0.615 -0.244; H 0.822 1.715 -1.119; H 0.923 -0.468 -2.119; H -3.038 0.887 0.650; H -3.093 -1.145 -0.623; H -2.244 -1.476 1.726; H -0.352 -2.806 0.330"}}}, "run_times": ["r²SCAN single point on a molecule, to choose its spin, in VASP, 3 runs (49 atoms): 107 to 161 s each on 16 vCPUs (AMD EPYC).", "rev-vdW-DF2 relaxation of a crystal and its cell in VASP (392 atoms): 9,026 s on 32 vCPUs (AMD EPYC).", "single points on a crystal, up to r²SCAN+rVV10, in VASP (392 atoms): 6,503 s on 32 vCPUs (Intel Xeon).", "rev-vdW-DF2 single point on a molecule in its crystal's shape, in VASP (49 atoms): 262 s on 16 vCPUs (AMD EPYC).", "a search of a molecule's shapes, with the learned potential OrbMol-v2 (49 atoms): 126 s on 8 vCPUs (AMD EPYC).", "rev-vdW-DF2 relaxation of a molecule in VASP, 3 runs (49 atoms): 1,407 to 1,795 s each on 16 vCPUs (AMD EPYC, Intel Xeon).", "single points on a molecule, up to r²SCAN+rVV10, in VASP (49 atoms): 648 s on 16 vCPUs (Intel Xeon).", "single points on a molecule, up to PBE0, in VASP (49 atoms): 348 s on 16 vCPUs (AMD EPYC)."]}